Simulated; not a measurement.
{"material": "amorphous Hf₀.₈Zr₀.₂O₁.₂₂N₀.₅₂ on Ge", "family": "amorphous insulators on silicon, germanium and other cubic channels", "design": {"channel": "Ge", "host": "Hf", "guest": "Zr", "share": 0.2, "nitrogen": 0.3}, "what": "one periodic stack of amorphous Hf₀.₈Zr₀.₂O₁.₂₂N₀.₅₂ and Ge(001), with two interfaces", "formula": "Hf37Zr9Ge88N28O66", "method": "A stack is periodic, with two abrupt interfaces on Ge(001), and has no native oxide, interlayer, hydrogen or fixed charge. The insulator has just enough extra anions to take the electrons of the faces' cut bonds. The insulator was melted and quenched between the faces by the learned potential PET-MAD, with every mass set to 25 u, under restraints that keep the channel whole, its back bonds free of anions, the anions apart and the film unpolarised. Then r²SCAN relaxed it for up to about eight steps at one k-point, with the channel's inner planes held, and lined up the two sides by the potentials at their atoms. The insulator's edges are medians over 6 cells of the glass alone, which PET-MAD quenched and r²SCAN relaxed. They are from PBE0 with 1/ε∞ of exact exchange, in one snapshot of PET-MAD's zero-point and 300 K vibrations. The channel's edges are HSE06's at r²SCAN's lattice, with the valence edge raised as spin–orbit coupling raises r²SCAN's. The code is our DFT code, but for the channel's lattice and spin–orbit shift and the glass's ε∞, which are VASP's.", "check_against_measurements": {"summary": "This method failed its check, against internal photoemission from one group on 12 channels and photoemission from seven groups on silicon. Between channels, a change in the insulator's conduction edge over the channel's valence edge was 0.68 eV off (root mean square), where 0.5 was allowed and predicting no change gives 0.70. A change of insulator was 0.69 eV off for electrons, against 0.64, and 0.87 for holes, against 0.92. Without silica, both were about twice as far off as predicting no change. Against internal photoemission, the conduction edges of insulators other than silica lay 0.5 eV too low on silicon, on average, and 0.5 eV too high on germanium. Barriers for holes were 0.7 eV too high on average, and Al₂O₃'s and HfO₂'s on silicon 0.9 to 2.3 eV too high. Nine of the alloy channels weren't compared, SiGe among them. The channel's gap, which the barrier for electrons subtracts, is unchecked, as are the density, the permittivity and the bonds.", "properties": {}}, "caveats": ["The potential feels no long-range field, and it sets where the ions near the interface end up, and so the interface's dipole. Melting eight pairs again in r²SCAN moved their mean barriers by up to 0.7 eV, and the standard errors leave that out.", "A stack has a gap if r²SCAN gives it over 0.3 eV at its one k-point. The others are averaged in, and the mean is unsound if they are the majority.", "By our own rule, a cell is partly crystallised if its cations' strongest Bragg peak is over half a perfect crystal's. Glassy ones have 0.15 to 0.4 of it, and some lie between.", "The hybrid's gaps of these glasses can miss those of real films by about 2 eV either way. Silica's is 9.9 eV against a measured 8.9 (Afanas'ev and Stesmans, 2000)."], "against_photoemission": "This very pair wasn't compared. In the check's HfO₂ on Ge, the insulator's conduction edge over the channel's valence edge is 0.52 eV above one group's measured value, and the barrier for holes is within 0.1 eV of what follows from that group's gap of the insulator. Nitrogen moves the valence edge, and this design may miss by another amount.", "this_stack": {"electron_barrier_ev": 2.261, "hole_barrier_ev": 1.441, "r2scan_gap_at_one_k_point_ev": 0.222}, "mean_of_all_stacks": {"electron_barrier_ev": 1.914, "hole_barrier_ev": 1.787, "percent_with_a_gap": 50.0}, "partly_crystallised": false, "strongest_bragg_peak_of_the_cations": 0.283, "mean_atom_of_the_channel_faces": {"bonds_to_insulator_anions": 1.875, "bonds_to_insulator_cations": 0.062, "bonds_along_the_face": 0.125, "share_with_under_four_bonds": 0.0}, "largest_force_left_ev_angstrom": 0.037, "quench_ps": 13.8, "structure_from_learned_potential": {"lattice_angstrom": [[11.361, 0.0, 0.0], [0.0, 11.361, 0.0], [0.0, 0.0, 30.455]], "sites_fractional": [["Ge", 0.9567, 0.9937, 0.4779], ["Ge", 0.2629, 0.2517, 0.4646], ["Ge", 0.0579, 0.555, 0.4608], ["Ge", 0.2236, 0.7165, 0.4649], ["Ge", 0.513, 0.0034, 0.4623], ["Ge", 0.7261, 0.224, 0.4674], ["Ge", 0.469, 0.4719, 0.4564], ["Ge", 0.787, 0.7685, 0.4642], ["Ge", 0.1237, 0.3736, 0.4217], ["Ge", 0.3743, 0.1184, 0.4172], ["Ge", 0.1166, 0.8832, 0.428], ["Ge", 0.3658, 0.6239, 0.4151], ["Ge", 0.6268, 0.3699, 0.4184], ["Ge", 0.8695, 0.1213, 0.4206], ["Ge", 0.6315, 0.8653, 0.419], ["Ge", 0.8918, 0.6293, 0.4167], ["Ge", 0.9962, 0.2496, 0.3752], ["Ge", 0.2444, 0.9945, 0.3749], ["Ge", 0.0071, 0.761, 0.3726], ["Ge", 0.2448, 0.4938, 0.3713], ["Ge", 0.5001, 0.247, 0.3722], ["Ge", 0.7485, 0.9971, 0.3727], ["Ge", 0.4993, 0.7489, 0.3731], ["Ge", 0.7543, 0.5011, 0.3747], ["Ge", 0.125, 0.125, 0.3264], ["Ge", 0.375, 0.375, 0.3264], ["Ge", 0.125, 0.625, 0.3264], ["Ge", 0.375, 0.875, 0.3264], ["Ge", 0.625, 0.125, 0.3264], ["Ge", 0.875, 0.375, 0.3264], ["Ge", 0.625, 0.625, 0.3264], ["Ge", 0.875, 0.875, 0.3264], ["Ge", 0.0, 0.0, 0.2798], ["Ge", 0.25, 0.25, 0.2798], ["Ge", 0.0, 0.5, 0.2798], ["Ge", 0.25, 0.75, 0.2798], ["Ge", 0.5, 0.0, 0.2798], ["Ge", 0.75, 0.25, 0.2798], ["Ge", 0.5, 0.5, 0.2798], ["Ge", 0.75, 0.75, 0.2798], ["Ge", 0.125, 0.375, 0.2331], ["Ge", 0.375, 0.125, 0.2331], ["Ge", 0.125, 0.875, 0.2331], ["Ge", 0.375, 0.625, 0.2331], ["Ge", 0.625, 0.375, 0.2331], ["Ge", 0.875, 0.125, 0.2331], ["Ge", 0.625, 0.875, 0.2331], ["Ge", 0.875, 0.625, 0.2331], ["Ge", 0.0, 0.25, 0.1865], ["Ge", 0.25, 0.0, 0.1865], ["Ge", 0.0, 0.75, 0.1865], ["Ge", 0.25, 0.5, 0.1865], ["Ge", 0.5, 0.25, 0.1865], ["Ge", 0.75, 0.0, 0.1865], ["Ge", 0.5, 0.75, 0.1865], ["Ge", 0.75, 0.5, 0.1865], ["Ge", 0.125, 0.125, 0.1399], ["Ge", 0.375, 0.375, 0.1399], ["Ge", 0.125, 0.625, 0.1399], ["Ge", 0.375, 0.875, 0.1399], ["Ge", 0.625, 0.125, 0.1399], ["Ge", 0.875, 0.375, 0.1399], ["Ge", 0.625, 0.625, 0.1399], ["Ge", 0.875, 0.875, 0.1399], ["Ge", 0.0023, 0.9954, 0.0948], ["Ge", 0.2501, 0.2571, 0.0877], ["Ge", 0.9964, 0.5082, 0.0909], ["Ge", 0.2511, 0.7488, 0.0885], ["Ge", 0.5013, 0.998, 0.0918], ["Ge", 0.7583, 0.2469, 0.0925], ["Ge", 0.5081, 0.4894, 0.0916], ["Ge", 0.7458, 0.7548, 0.0953], ["Ge", 0.1236, 0.4006, 0.0387], ["Ge", 0.3895, 0.1261, 0.0428], ["Ge", 0.1189, 0.8828, 0.0426], ["Ge", 0.3867, 0.6141, 0.0438], ["Ge", 0.638, 0.3656, 0.0432], ["Ge", 0.8888, 0.1234, 0.0473], ["Ge", 0.6353, 0.8796, 0.0455], ["Ge", 0.8736, 0.6475, 0.0475], ["Ge", 0.0371, 0.229, 0.9993], ["Ge", 0.239, 0.0236, 0.9978], ["Ge", 0.9577, 0.7957, 0.9931], ["Ge", 0.2564, 0.5256, 0.9864], ["Ge", 0.5373, 0.2237, 0.9928], ["Ge", 0.758, 0.0071, 0.9971], ["Ge", 0.5356, 0.7247, 0.0012], ["Ge", 0.7533, 0.5169, 0.0022], ["N", 0.0625, 0.3972, 0.6697], ["N", 0.2551, 0.3656, 0.8566], ["Hf", 0.5644, 0.0742, 0.5575], ["Hf", 0.5456, 0.3668, 0.8947], ["Hf", 0.5816, 0.3315, 0.6276], ["N", 0.2045, 0.9895, 0.8055], ["O", 0.9878, 0.0779, 0.5272], ["O", 0.2114, 0.1827, 0.5129], ["N", 0.2235, 0.9373, 0.9469], ["O", 0.7452, 0.858, 0.6385], ["O", 0.5739, 0.1574, 0.6592], ["N", 0.5195, 0.2432, 0.5688], ["Zr", 0.3935, 0.1417, 0.6455], ["O", 0.88, 0.7228, 0.5882], ["N", 0.9744, 0.3407, 0.5866], ["O", 0.8775, 0.6076, 0.8038], ["N", 0.2851, 0.7788, 0.7348], ["O", 0.7227, 0.2756, 0.7596], ["O", 0.2643, 0.6447, 0.9467], ["O", 0.6615, 0.0629, 0.7418], ["O", 0.5119, 0.3818, 0.829], ["O", 0.2291, 0.1191, 0.8851], ["O", 0.9087, 0.2343, 0.6974], ["O", 0.9016, 0.5562, 0.6458], ["O", 0.7716, 0.4879, 0.5731], ["Hf", 0.081, 0.5826, 0.6689], ["Hf", 0.0651, 0.3417, 0.7361], ["O", 0.4403, 0.0093, 0.6002], ["O", 0.6452, 0.8901, 0.893], ["O", 0.3578, 0.1865, 0.785], ["Hf", 0.8714, 0.3838, 0.6592], ["O", 0.793, 0.2499, 0.5181], ["Zr", 0.2738, 0.8142, 0.8143], ["N", 0.8551, 0.8837, 0.4975], ["O", 0.9615, 0.3926, 0.8895], ["O", 0.0038, 0.9358, 0.8763], ["O", 0.0829, 0.7823, 0.7961], ["O", 0.6447, 0.6196, 0.9752], ["Hf", 0.4326, 0.3875, 0.5457], ["O", 0.8353, 0.4695, 0.9563], ["O", 0.2179, 0.9415, 0.564], ["Hf", 0.8566, 0.7274, 0.6584], ["Hf", 0.766, 0.7332, 0.7846], ["N", 0.6798, 0.3907, 0.6812], ["Hf", 0.3297, 0.814, 0.9219], ["O", 0.2452, 0.5873, 0.8084], ["O", 0.9911, 0.5348, 0.5117], ["O", 0.4225, 0.9545, 0.7872], ["Hf", 0.2532, 0.552, 0.8834], ["O", 0.4949, 0.7627, 0.9456], ["Hf", 0.5226, 0.5685, 0.8186], ["N", 0.3683, 0.3613, 0.4807], ["O", 0.0733, 0.5791, 0.8712], ["Hf", 0.3699, 0.5634, 0.623], ["O", 0.822, 0.0389, 0.6827], ["Hf", 0.936, 0.5743, 0.9156], ["N", 0.5238, 0.4916, 0.5976], ["Hf", 0.6004, 0.5292, 0.7129], ["N", 0.4591, 0.3256, 0.9544], ["Hf", 0.2914, 0.5823, 0.7392], ["N", 0.6081, 0.7596, 0.5767], ["Hf", 0.7388, 0.1359, 0.8032], ["N", 0.6337, 0.0926, 0.9688], ["O", 0.2575, 0.548, 0.6729], ["N", 0.4033, 0.9076, 0.8688], ["Hf", 0.0593, 0.5996, 0.803], ["O", 0.5425, 0.8891, 0.679], ["O", 0.65, 0.5119, 0.8836], ["N", 0.0075, 0.1646, 0.8681], ["O", 0.679, 0.5504, 0.7746], ["O", 0.0118, 0.6795, 0.9585], ["Hf", 0.8254, 0.4263, 0.7862], ["O", 0.6147, 0.8327, 0.7608], ["Hf", 0.362, 0.0709, 0.8422], ["Hf", 0.4233, 0.892, 0.7284], ["O", 0.9513, 0.1843, 0.9506], ["O", 0.4372, 0.7308, 0.8064], ["O", 0.8882, 0.4352, 0.726], ["Hf", 0.3529, 0.3586, 0.7975], ["O", 0.4713, 0.6167, 0.6767], ["O", 0.4158, 0.3154, 0.6521], ["Hf", 0.3697, 0.8587, 0.5588], ["O", 0.6348, 0.7063, 0.8383], ["O", 0.7835, 0.0773, 0.8771], ["Zr", 0.6375, 0.5859, 0.5527], ["N", 0.0971, 0.202, 0.7853], ["Hf", 0.0276, 0.0448, 0.8186], ["O", 0.2925, 0.4404, 0.5805], ["Hf", 0.1451, 0.0927, 0.5638], ["Zr", 0.8704, 0.1932, 0.5731], ["Zr", 0.1395, 0.3626, 0.6125], ["O", 0.4296, 0.5594, 0.8769], ["O", 0.0841, 0.9794, 0.7221], ["N", 0.1009, 0.6049, 0.7361], ["O", 0.7397, 0.6948, 0.5117], ["Zr", 0.9383, 0.544, 0.5725], ["O", 0.1384, 0.189, 0.6988], ["O", 0.385, 0.732, 0.6073], ["Hf", 0.8605, 0.2508, 0.8974], ["N", 0.531, 0.5106, 0.5081], ["Hf", 0.6093, 0.0846, 0.9005], ["O", 0.8418, 0.8071, 0.7285], ["O", 0.2398, 0.4313, 0.9381], ["O", 0.7986, 0.8625, 0.8238], ["Hf", 0.9963, 0.0863, 0.6797], ["N", 0.0311, 0.758, 0.6694], ["O", 0.5914, 0.053, 0.8299], ["O", 0.3487, 0.0393, 0.701], ["Hf", 0.2183, 0.1031, 0.7515], ["O", 0.3014, 0.7507, 0.5132], ["N", 0.8653, 0.912, 0.962], ["Hf", 0.8331, 0.8856, 0.8899], ["O", 0.7684, 0.2506, 0.6239], ["N", 0.4725, 0.9572, 0.516], ["N", 0.82, 0.7041, 0.9007], ["Hf", 0.7639, 0.8423, 0.5652], ["Hf", 0.5746, 0.7447, 0.6431], ["O", 0.8823, 0.0612, 0.7832], ["O", 0.2355, 0.1924, 0.6077], ["O", 0.679, 0.2604, 0.9044], ["Hf", 0.0815, 0.3153, 0.8421], ["Hf", 0.6487, 0.6753, 0.9068], ["N", 0.1729, 0.1644, 0.9722], ["O", 0.8104, 0.2884, 0.8318], ["Zr", 0.0821, 0.0596, 0.9193], ["O", 0.6143, 0.1188, 0.485], ["N", 0.454, 0.1863, 0.8846], ["N", 0.6945, 0.6621, 0.6829], ["Zr", 0.3039, 0.259, 0.9214], ["O", 0.0066, 0.0938, 0.6132], ["O", 0.1042, 0.5463, 0.6015], ["Hf", 0.7097, 0.916, 0.7079], ["O", 0.733, 0.0258, 0.568], ["O", 0.2351, 0.3974, 0.7483], ["N", 0.4478, 0.5038, 0.7598], ["Hf", 0.5539, 0.8711, 0.829], ["Hf", 0.1016, 0.7995, 0.7294], ["O", 0.2415, 0.7383, 0.8731], ["Zr", 0.7175, 0.1931, 0.6997], ["N", 0.0094, 0.421, 0.7961]]}, "structure_after_r2scan": {"lattice_angstrom": [[11.361, 0.0, 0.0], [0.0, 11.361, 0.0], [0.0, 0.0, 30.455]], "sites_fractional": [["Ge", 0.9522, 0.9939, 0.4799], ["Ge", 0.2603, 0.2512, 0.466], ["Ge", 0.055, 0.5559, 0.4633], ["Ge", 0.2232, 0.7157, 0.4676], ["Ge", 0.5093, 0.004, 0.4647], ["Ge", 0.7205, 0.2243, 0.4692], ["Ge", 0.465, 0.4696, 0.4588], ["Ge", 0.7852, 0.7689, 0.4676], ["Ge", 0.1203, 0.3745, 0.423], ["Ge", 0.373, 0.118, 0.4179], ["Ge", 0.1176, 0.8828, 0.4294], ["Ge", 0.3652, 0.6247, 0.4165], ["Ge", 0.6246, 0.3708, 0.419], ["Ge", 0.8667, 0.1226, 0.4215], ["Ge", 0.6292, 0.8661, 0.4209], ["Ge", 0.8889, 0.6302, 0.4183], ["Ge", 0.9958, 0.2495, 0.3755], ["Ge", 0.2433, 0.9943, 0.3752], ["Ge", 0.0059, 0.7607, 0.374], ["Ge", 0.2444, 0.4935, 0.3727], ["Ge", 0.4993, 0.2464, 0.3732], ["Ge", 0.7473, 0.9962, 0.374], ["Ge", 0.4993, 0.7484, 0.3737], ["Ge", 0.7535, 0.5013, 0.3751], ["Ge", 0.125, 0.125, 0.3264], ["Ge", 0.375, 0.375, 0.3264], ["Ge", 0.125, 0.625, 0.3264], ["Ge", 0.375, 0.875, 0.3264], ["Ge", 0.625, 0.125, 0.3264], ["Ge", 0.875, 0.375, 0.3264], ["Ge", 0.625, 0.625, 0.3264], ["Ge", 0.875, 0.875, 0.3264], ["Ge", 0.0, 0.0, 0.2798], ["Ge", 0.25, 0.25, 0.2798], ["Ge", 0.0, 0.5, 0.2798], ["Ge", 0.25, 0.75, 0.2798], ["Ge", 0.5, 0.0, 0.2798], ["Ge", 0.75, 0.25, 0.2798], ["Ge", 0.5, 0.5, 0.2798], ["Ge", 0.75, 0.75, 0.2798], ["Ge", 0.125, 0.375, 0.2331], ["Ge", 0.375, 0.125, 0.2331], ["Ge", 0.125, 0.875, 0.2331], ["Ge", 0.375, 0.625, 0.2331], ["Ge", 0.625, 0.375, 0.2331], ["Ge", 0.875, 0.125, 0.2331], ["Ge", 0.625, 0.875, 0.2331], ["Ge", 0.875, 0.625, 0.2331], ["Ge", 0.0, 0.25, 0.1865], ["Ge", 0.25, 0.0, 0.1865], ["Ge", 0.0, 0.75, 0.1865], ["Ge", 0.25, 0.5, 0.1865], ["Ge", 0.5, 0.25, 0.1865], ["Ge", 0.75, 0.0, 0.1865], ["Ge", 0.5, 0.75, 0.1865], ["Ge", 0.75, 0.5, 0.1865], ["Ge", 0.125, 0.125, 0.1399], ["Ge", 0.375, 0.375, 0.1399], ["Ge", 0.125, 0.625, 0.1399], ["Ge", 0.375, 0.875, 0.1399], ["Ge", 0.625, 0.125, 0.1399], ["Ge", 0.875, 0.375, 0.1399], ["Ge", 0.625, 0.625, 0.1399], ["Ge", 0.875, 0.875, 0.1399], ["Ge", 0.0006, 0.9965, 0.0953], ["Ge", 0.2495, 0.2572, 0.0886], ["Ge", 0.9972, 0.5073, 0.0921], ["Ge", 0.2486, 0.75, 0.0902], ["Ge", 0.4993, 0.9998, 0.093], ["Ge", 0.7552, 0.2499, 0.0939], ["Ge", 0.5055, 0.491, 0.0924], ["Ge", 0.7447, 0.7547, 0.0968], ["Ge", 0.1226, 0.3985, 0.0395], ["Ge", 0.3869, 0.1275, 0.0441], ["Ge", 0.1172, 0.8801, 0.0441], ["Ge", 0.3828, 0.6171, 0.0456], ["Ge", 0.6334, 0.3662, 0.0443], ["Ge", 0.882, 0.1242, 0.0493], ["Ge", 0.6334, 0.8806, 0.0479], ["Ge", 0.8733, 0.6464, 0.0503], ["Ge", 0.0307, 0.2271, 0.0024], ["Ge", 0.2361, 0.0223, 0.0012], ["Ge", 0.9557, 0.7909, 0.9966], ["Ge", 0.257, 0.5254, 0.9879], ["Ge", 0.5354, 0.2222, 0.9948], ["Ge", 0.7556, 0.0056, 0.0004], ["Ge", 0.5328, 0.7267, 0.0048], ["Ge", 0.7502, 0.5195, 0.0062], ["N", 0.0591, 0.3998, 0.6713], ["N", 0.2547, 0.3663, 0.859], ["Hf", 0.5584, 0.0757, 0.5597], ["Hf", 0.5481, 0.3656, 0.8974], ["Hf", 0.5806, 0.3358, 0.6296], ["N", 0.2008, 0.9915, 0.8085], ["O", 0.9834, 0.0806, 0.5284], ["O", 0.2087, 0.1814, 0.5142], ["N", 0.2244, 0.9381, 0.9506], ["O", 0.7358, 0.8588, 0.6412], ["O", 0.5667, 0.1624, 0.6621], ["N", 0.5051, 0.2409, 0.574], ["Zr", 0.3876, 0.1529, 0.6441], ["O", 0.8757, 0.727, 0.5908], ["N", 0.9646, 0.3438, 0.5894], ["O", 0.8733, 0.5979, 0.8125], ["N", 0.2712, 0.7832, 0.7389], ["O", 0.7183, 0.2759, 0.7599], ["O", 0.2671, 0.6452, 0.9497], ["O", 0.6545, 0.0631, 0.7432], ["O", 0.5115, 0.3839, 0.8322], ["O", 0.2262, 0.1229, 0.8881], ["O", 0.9005, 0.2343, 0.6965], ["O", 0.8968, 0.5597, 0.6491], ["O", 0.7658, 0.4903, 0.5782], ["Hf", 0.0771, 0.5861, 0.6712], ["Hf", 0.0598, 0.3469, 0.7379], ["O", 0.4422, 0.0055, 0.6033], ["O", 0.6436, 0.8848, 0.8948], ["O", 0.3519, 0.1874, 0.787], ["Hf", 0.8665, 0.3854, 0.6599], ["O", 0.7836, 0.2529, 0.5203], ["Zr", 0.2677, 0.8144, 0.8155], ["N", 0.8509, 0.8857, 0.5005], ["O", 0.9572, 0.3884, 0.8929], ["O", 0.0068, 0.9345, 0.8829], ["O", 0.0745, 0.7834, 0.8003], ["O", 0.6417, 0.6235, 0.9808], ["Hf", 0.4263, 0.3873, 0.5482], ["O", 0.8366, 0.4704, 0.9623], ["O", 0.2175, 0.9439, 0.5679], ["Hf", 0.8528, 0.7298, 0.6605], ["Hf", 0.7765, 0.7329, 0.7901], ["N", 0.6783, 0.394, 0.6829], ["Hf", 0.3277, 0.8161, 0.9235], ["O", 0.2396, 0.5928, 0.8115], ["O", 0.9866, 0.5378, 0.5139], ["O", 0.4204, 0.9505, 0.7869], ["Hf", 0.2518, 0.5542, 0.8852], ["O", 0.4919, 0.7669, 0.95], ["Hf", 0.5228, 0.5707, 0.8202], ["N", 0.3652, 0.3597, 0.483], ["O", 0.0721, 0.5784, 0.8755], ["Hf", 0.3651, 0.5644, 0.6255], ["O", 0.821, 0.0335, 0.6877], ["Hf", 0.9326, 0.5717, 0.9185], ["N", 0.5182, 0.4916, 0.5993], ["Hf", 0.5996, 0.5312, 0.7154], ["N", 0.4572, 0.3264, 0.9577], ["Hf", 0.2852, 0.5856, 0.7424], ["N", 0.6005, 0.7601, 0.5792], ["Hf", 0.7269, 0.1388, 0.8025], ["N", 0.6286, 0.088, 0.9727], ["O", 0.2537, 0.5567, 0.6761], ["N", 0.4009, 0.9112, 0.8712], ["Hf", 0.0544, 0.5993, 0.8067], ["O", 0.5364, 0.8823, 0.6876], ["O", 0.6483, 0.5115, 0.8919], ["N", 0.0016, 0.1594, 0.8702], ["O", 0.6782, 0.5504, 0.7773], ["O", 0.0116, 0.6752, 0.9625], ["Hf", 0.8226, 0.4245, 0.7886], ["O", 0.6373, 0.8381, 0.77], ["Hf", 0.3589, 0.0708, 0.8434], ["Hf", 0.3981, 0.9061, 0.7264], ["O", 0.9462, 0.1845, 0.9538], ["O", 0.4359, 0.7307, 0.8095], ["O", 0.8873, 0.4328, 0.7286], ["Hf", 0.3536, 0.3593, 0.7993], ["O", 0.4716, 0.6124, 0.6778], ["O", 0.4124, 0.3231, 0.6555], ["Hf", 0.3679, 0.8584, 0.5618], ["O", 0.6382, 0.7061, 0.8417], ["O", 0.7811, 0.0684, 0.8855], ["Zr", 0.6318, 0.5856, 0.555], ["N", 0.0859, 0.2007, 0.7882], ["Hf", 0.0186, 0.0341, 0.8216], ["O", 0.288, 0.442, 0.5831], ["Hf", 0.1405, 0.0922, 0.5649], ["Zr", 0.8647, 0.1945, 0.5746], ["Zr", 0.1312, 0.3656, 0.6133], ["O", 0.4279, 0.5635, 0.8785], ["O", 0.0753, 0.9832, 0.7264], ["N", 0.0921, 0.6053, 0.7391], ["O", 0.7389, 0.694, 0.5152], ["Zr", 0.9319, 0.5497, 0.5745], ["O", 0.1272, 0.1929, 0.7016], ["O", 0.3811, 0.7349, 0.6118], ["Hf", 0.8568, 0.2459, 0.8987], ["N", 0.5277, 0.5087, 0.5103], ["Hf", 0.6056, 0.0782, 0.9034], ["O", 0.8512, 0.805, 0.7328], ["O", 0.2382, 0.4309, 0.9409], ["O", 0.8321, 0.8513, 0.8301], ["Hf", 0.9912, 0.0878, 0.6809], ["N", 0.0276, 0.7615, 0.6708], ["O", 0.5887, 0.0517, 0.8331], ["O", 0.3329, 0.0516, 0.6998], ["Hf", 0.2066, 0.1088, 0.7541], ["O", 0.2957, 0.7481, 0.5171], ["N", 0.8661, 0.9107, 0.9681], ["Hf", 0.834, 0.8851, 0.8946], ["O", 0.7612, 0.2495, 0.625], ["N", 0.4667, 0.959, 0.5181], ["N", 0.8154, 0.7038, 0.9091], ["Hf", 0.7557, 0.844, 0.5683], ["Hf", 0.5683, 0.747, 0.6464], ["O", 0.8707, 0.06, 0.7882], ["O", 0.2282, 0.1951, 0.609], ["O", 0.676, 0.2555, 0.909], ["Hf", 0.0789, 0.3113, 0.8439], ["Hf", 0.6445, 0.6793, 0.9103], ["N", 0.1667, 0.162, 0.9779], ["O", 0.7998, 0.2864, 0.8344], ["Zr", 0.0807, 0.0624, 0.922], ["O", 0.6076, 0.1216, 0.487], ["N", 0.4508, 0.1848, 0.888], ["N", 0.6901, 0.6714, 0.6885], ["Zr", 0.3042, 0.2609, 0.9214], ["O", 0.0014, 0.0964, 0.6141], ["O", 0.0971, 0.5491, 0.603], ["Hf", 0.7084, 0.9104, 0.7132], ["O", 0.7265, 0.0267, 0.5706], ["O", 0.2308, 0.4003, 0.7524], ["N", 0.4438, 0.5071, 0.7627], ["Hf", 0.5489, 0.8673, 0.8305], ["Hf", 0.0832, 0.8021, 0.7325], ["O", 0.2387, 0.7409, 0.8756], ["Zr", 0.7134, 0.1902, 0.7001], ["N", 0.006, 0.42, 0.7998]]}, "definitions": "The barrier for holes is the channel's valence edge less the insulator's, and that for electrons is the insulator's conduction edge less the channel's. By our own rule, the glass's valence edge passes over one filled level for every 20 anions, which in oxides usually puts it 0.2 to 0.7 eV under the highest, and with nitrogen can put it further. Its conduction edge passes over up to as many empty levels that are spread over fewer than ten atoms.", "run_times": ["r²SCAN and HSE06 on the channel's crystal in our DFT code (8 atoms): 44 s on 16 vCPUs (Intel Xeon).", "melt, quench and vibrations of the glass with PET-MAD, 6 runs (96 atoms): 1,686 to 1,730 s each on 4 vCPUs (AMD EPYC).", "r²SCAN relaxation of the glass in our DFT code, 6 runs (96 atoms): 181 to 949 s each on 16 vCPUs (AMD EPYC, Intel Xeon).", "levels of the glass in our DFT code, once with HSE06 and twice with dielectric-dependent PBE0, 6 runs (96 atoms): 407 to 654 s each on 16 vCPUs (AMD EPYC, Intel Xeon).", "melt and quench of the insulator on the channel with PET-MAD, 10 runs (228 atoms): 990 to 1,280 s each on 16 vCPUs (AMD EPYC).", "r²SCAN relaxation of the stack in our DFT code, 10 runs (228 atoms): 233 to 1,246 s each on 16 vCPUs (AMD EPYC, Intel Xeon)."]}